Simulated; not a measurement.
{"formula": "Na2BaOsO5", "space_group": "Immm", "property": "relaxed structure and formation energy", "method": {"name": "r²SCAN", "program": "dft", "known_error": "On oxides and halides in our tests, it missed measured formation enthalpies by 0.07 eV per atom and volumes by 1% on average. Its competing phases and elements may have used any of our builds. Put on one zero, their energies agreed within 0.13 meV per atom in nine of ten, but about one magnetic run in fifty ended in another state."}, "notes": ["A learned potential took the relaxation's first steps, and DFT finished it. No distortion of lower symmetry was looked for, except any that an order of spins or orbitals brings, so the crystal may be unstable against one.", "The values with spin–orbit coupling rest on a further run, with no atom moved and the spins started along c. All the others leave it out.", "The hull is built from a list of measured and predicted phases of these elements, in the same method. Most of those were relaxed by a learned potential and then loosely by DFT, which in a few left the potential's cell as it was.", "In our tests the cohesive energies of 22 transition metals missed by 0.4 eV per atom on average, and a compound carries its elements' errors in proportion.", "A label such as O1 counts that element's sites, in the structure's order.", "The formation energy is relative to bcc Na, bcc Ba, hcp Os and O₂ molecules.", "Our list of phases has no other structure of this formula, so none was compared.", "Its gap is called direct or indirect in the zone of the magnetic cell, which is twice as large as the crystal's primitive cell and folds its bands.", "The magnetic orders were compared without spin–orbit coupling, which is strong on Os, and can change which is lowest.", "r²SCAN can choose the wrong magnetic order, or give one to a crystal that really has none."], "caution": "Some of these results are doubtful; see the notes after them.", "values": {"formation_energy_eV_per_atom": -1.881, "energy_above_hull_meV_per_atom": 57, "cohesive_energy_eV_per_atom": 4.83, "band_gap_eV": 0.15, "gap_is_direct": false, "least_direct_gap_eV": 0.37, "density_g_per_cm3": 6.07, "volume_Å3_per_atom": 13.78, "magnetic_order": "antiferromagnetic", "kind_of_order_is_decided_in_this_method": true, "net_moment_μB_per_formula_unit": 0.0, "formation_energy_with_spin_orbit_eV_per_atom": -1.887, "band_gap_with_spin_orbit_eV": 0.22, "dimensions_of_bonding": 3, "is_polar": false, "nearest_neighbours_Å": {"Os–O": 1.9, "Na–O": 2.34, "Ba–O": 2.82}, "neighbours": {"Na": "7 O (2 at 2.34, 1 at 2.42 and 4 at 2.60 Å)", "Ba": "10 O (8 at 2.82 and 2 at 2.89 Å)", "Os": "6 O (4 at 1.90 and 2 at 1.94 Å) [OsO₆ octahedron]", "O1": "2 Os at 1.94 Å (180° apart), 2 Na at 2.42 Å and 2 Ba at 2.89 Å", "O2": "1 Os at 1.90 Å, 3 Na (1 at 2.34 and 2 at 2.60 Å) and 2 Ba at 2.82 Å"}, "shortest_distances_of_other_pairs_Å": {"Na–Os": 3.11, "Ba–Os": 3.48, "Na–Na": 3.55, "Na–Ba": 3.66, "Ba–Ba": 3.88, "Os–Os": 3.88}, "lowest_mixture_of_other_formulas": [{"formula": "NaBa2OsO6", "space_group": "Fm-3m", "share_of_atoms": 0.556, "formation_energy_eV_per_atom": -2.208, "structure_is_from": "the Materials Project"}, {"formula": "Na3OsO4", "space_group": "P2/c", "share_of_atoms": 0.444, "formation_energy_eV_per_atom": -1.6, "structure_is_by_analogy": true}], "energy_above_that_mixture_meV_per_atom": 57}, "structure": {"cell": {"a": 3.883, "b": 5.784, "c": 11.046}, "sites": [["Na", "4i", 0, 0, 0.2805], ["Ba", "2b", 0, 0.5, 0.5], ["Os", "2d", 0.5, 0, 0.5], ["O", "2c", 0.5, 0.5, 0], ["O", "8l", 0, 0.267, 0.1217]], "relaxed_in": "r²SCAN", "before_relaxation": {"source": "a calculated one from the Alexandria database", "space_group": "Immm", "cell": {"a": 3.848, "b": 5.894, "c": 11.332}, "sites": [["Na", "4i", 0, 0, 0.2786], ["Ba", "2b", 0, 0.5, 0.5], ["Os", "2d", 0.5, 0, 0.5], ["O", "2c", 0.5, 0.5, 0], ["O", "8l", 0, 0.2657, 0.1207]]}}, "notes_on_the_results": {"notes": ["Through its 7 O, Na shares faces with 2 Ba and 2 Os, edges with 6 Na and 2 Ba, and corners with 1 Na, 4 Ba and 2 Os. Through its 10 O, Ba shares faces with 4 Na, 2 Ba and 4 Os, edges with 4 Na, and corners with 8 Na and 2 Ba. Through its 6 O, Os shares faces with 4 Na and 4 Ba, and corners with 4 Na and 2 Os (Os–O–Os 180°).", "Without a U, the gap in r²SCAN of a compound with moments on an open d shell can be several times too narrow."]}, "run_times": {"relaxation_and_ground_state": ["The learned potential PET-MAD, first guess at the structure, which DFT may not use (9 atoms): 16 s on 4 vCPUs (AMD EPYC).", "r²SCAN single point, 7 runs: from 6 s (9 atoms, 135 k-points, light settings) to 15 s (18 atoms, 72 k-points, spin-polarised, light settings) on 4 vCPUs (Intel Xeon), summing to 82 s.", "r²SCAN single point, 5 runs (spin-polarised): from 8 s (18 atoms, 72 k-points, light settings) to 22 s (18 atoms, 180 k-points) on 16 vCPUs (Intel Xeon), summing to 78 s.", "r²SCAN relaxation, 2 runs (spin-polarised): 24 s (18 atoms, 84 k-points, 5 steps) and 63 s (9 atoms, 320 k-points, 6 steps) on 16 vCPUs (Intel Xeon).", "r²SCAN single point with band energies, 3 runs (18 atoms, spin-polarised): from 13 s (60 k-points, bands at 11 k-points) to 47 s (180 k-points, bands at 150 k-points) on 16 vCPUs (Intel Xeon), summing to 1.8 min.", "r²SCAN+SOC single point with band energies (18 atoms, 60 k-points, bands at 11 k-points): 30 s on 16 vCPUs (AMD EPYC).", "Together these used 87 vCPU-minutes."]}}